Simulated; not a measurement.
{"material": "amorphous La₀.₉Hf₀.₁O₀.₉₄N₀.₄ on Ge", "family": "amorphous insulators on silicon, germanium and other cubic channels", "design": {"channel": "Ge", "host": "La", "guest": "Hf", "share": 0.1, "nitrogen": 0.3}, "what": "one cell of amorphous La₀.₉Hf₀.₁O₀.₉₄N₀.₄", "formula": "Hf4La36N16O38", "method": "Quenched from the melt with the learned potential PET-MAD, which also gave the vibrations, and relaxed with its cell in r²SCAN (our DFT code). The gap with vibrations is from one snapshot, so its difference from the gap at rest is noisy. A gap is at Γ. It passes over one filled level for every 20 anions, and up to as many empty ones that are spread over fewer than ten atoms. The optical permittivity is from r²SCAN in VASP.", "check_against_measurements": {"summary": "This method failed its check, against internal photoemission from one group on 12 channels and photoemission from seven groups on silicon. Between channels, a change in the insulator's conduction edge over the channel's valence edge was 0.68 eV off (root mean square), where 0.5 was allowed and predicting no change gives 0.70. A change of insulator was 0.69 eV off for electrons, against 0.64, and 0.87 for holes, against 0.92. Without silica, both were about twice as far off as predicting no change. Against internal photoemission, the conduction edges of insulators other than silica lay 0.5 eV too low on silicon, on average, and 0.5 eV too high on germanium. Barriers for holes were 0.7 eV too high on average, and Al₂O₃'s and HfO₂'s on silicon 0.9 to 2.3 eV too high. Nine of the alloy channels weren't compared, SiGe among them. The channel's gap, which the barrier for electrons subtracts, is unchecked, as are the density, the permittivity and the bonds.", "properties": {}}, "caveats": ["By our own rule, a cell is partly crystallised if its cations' strongest Bragg peak is over half a perfect crystal's. Glassy ones have 0.15 to 0.4 of it, and some lie between.", "The hybrid's gaps of these glasses can miss those of real films by about 2 eV either way. Silica's is 9.9 eV against a measured 8.9 (Afanas'ev and Stesmans, 2000)."], "quench_ps": 13.8, "partly_crystallised": false, "density_g_cm3": 6.065, "optical_permittivity_zz": 4.873, "gap_ev": {"r2scan": 2.108, "hse06": 2.828, "dielectric_dependent_pbe0": 3.246, "dielectric_dependent_pbe0_with_vibrations": 3.119}, "cations": {"Hf": {"anions_around": 4.75, "median_bond_angstrom": 2.1}, "La": {"anions_around": 5.639, "median_bond_angstrom": 2.454}}, "largest_force_left_ev_angstrom": 0.032, "structure_from_learned_potential": {"lattice_angstrom": [[12.161, 0.0, 0.0], [0.0, 12.161, 0.0], [0.0, 0.0, 12.161]], "sites_fractional": [["La", 0.5613, 0.8176, 0.8235], ["La", 0.9641, 0.7801, 0.1723], ["N", 0.8314, 0.057, 0.7662], ["Hf", 0.0204, 0.6417, 0.8496], ["O", 0.4665, 0.6502, 0.8162], ["N", 0.7679, 0.6855, 0.2206], ["N", 0.4053, 0.7821, 0.3182], ["La", 0.7774, 0.2538, 0.4422], ["O", 0.9373, 0.5551, 0.7225], ["La", 0.158, 0.8599, 0.6699], ["N", 0.2954, 0.5928, 0.0546], ["O", 0.5356, 0.786, 0.0257], ["La", 0.2728, 0.9248, 0.272], ["La", 0.3148, 0.6198, 0.2455], ["O", 0.8817, 0.3128, 0.6286], ["O", 0.424, 0.474, 0.5667], ["O", 0.5264, 0.3945, 0.0505], ["N", 0.1789, 0.4952, 0.3442], ["O", 0.6678, 0.4161, 0.4413], ["La", 0.8922, 0.3938, 0.8144], ["Hf", 0.9174, 0.9203, 0.4414], ["O", 0.3724, 0.1541, 0.0277], ["La", 0.0125, 0.1491, 0.3378], ["N", 0.2596, 0.7215, 0.5658], ["La", 0.8073, 0.5529, 0.3499], ["O", 0.2972, 0.9258, 0.0714], ["La", 0.5455, 0.339, 0.5869], ["O", 0.3213, 0.4058, 0.8434], ["O", 0.3511, 0.9837, 0.4757], ["La", 0.5329, 0.1054, 0.3563], ["Hf", 0.7635, 0.264, 0.134], ["La", 0.9814, 0.1384, 0.6624], ["La", 0.3004, 0.2174, 0.1957], ["La", 0.8695, 0.7152, 0.631], ["O", 0.1926, 0.4513, 0.6204], ["N", 0.3646, 0.219, 0.563], ["N", 0.9493, 0.9477, 0.2832], ["La", 0.0038, 0.2028, 0.0002], ["O", 0.3382, 0.1637, 0.8054], ["O", 0.9378, 0.3549, 0.3816], ["La", 0.4772, 0.5787, 0.9989], ["La", 0.2913, 0.3824, 0.4564], ["La", 0.121, 0.6758, 0.4272], ["N", 0.1972, 0.1167, 0.3333], ["O", 0.6204, 0.145, 0.5379], ["N", 0.9931, 0.7825, 0.7551], ["La", 0.1828, 0.4592, 0.9668], ["O", 0.7425, 0.8195, 0.7529], ["O", 0.4064, 0.0626, 0.2275], ["O", 0.9646, 0.5814, 0.2134], ["O", 0.1791, 0.6202, 0.8403], ["O", 0.817, 0.2821, 0.9603], ["La", 0.2293, 0.7647, 0.988], ["La", 0.4533, 0.0798, 0.6797], ["La", 0.4517, 0.2825, 0.9149], ["N", 0.6733, 0.2148, 0.2759], ["O", 0.0311, 0.7475, 0.9858], ["O", 0.5335, 0.9039, 0.6435], ["O", 0.5451, 0.0159, 0.8652], ["O", 0.0499, 0.2825, 0.8167], ["La", 0.57, 0.4049, 0.2501], ["La", 0.0141, 0.4254, 0.5472], ["La", 0.2442, 0.0372, 0.9137], ["La", 0.5867, 0.7631, 0.2163], ["La", 0.2206, 0.2795, 0.7132], ["O", 0.675, 0.1239, 0.0538], ["N", 0.9823, 0.5032, 0.9495], ["O", 0.273, 0.8714, 0.8323], ["O", 0.0274, 0.8258, 0.5164], ["N", 0.7695, 0.4268, 0.1839], ["N", 0.8926, 0.0759, 0.4949], ["O", 0.0543, 0.0343, 0.9372], ["O", 0.5023, 0.5831, 0.1979], ["La", 0.8226, 0.5651, 0.0745], ["La", 0.4212, 0.8071, 0.5049], ["Hf", 0.2436, 0.1126, 0.5039], ["La", 0.9062, 0.9054, 0.8804], ["N", 0.1696, 0.0595, 0.6478], ["O", 0.7834, 0.8452, 0.497], ["O", 0.1454, 0.3069, 0.094], ["O", 0.6088, 0.958, 0.2347], ["N", 0.908, 0.1934, 0.1704], ["O", 0.8411, 0.8861, 0.0573], ["La", 0.785, 0.0108, 0.1826], ["La", 0.7197, 0.9789, 0.6218], ["O", 0.4237, 0.3001, 0.3198], ["La", 0.4961, 0.0001, 0.067], ["La", 0.32, 0.5792, 0.6984], ["La", 0.0391, 0.4177, 0.2309], ["La", 0.6984, 0.1477, 0.8673], ["O", 0.9458, 0.5987, 0.4787], ["O", 0.1232, 0.2523, 0.5215], ["O", 0.1606, 0.7585, 0.2461], ["O", 0.5655, 0.2507, 0.7586]]}, "structure_after_r2scan": {"lattice_angstrom": [[12.157, -0.372, -0.112], [-0.372, 12.237, -0.098], [-0.112, -0.098, 12.061]], "sites_fractional": [["La", 0.5665, 0.8241, 0.8283], ["La", 0.9539, 0.76, 0.1496], ["N", 0.8365, 0.063, 0.7678], ["Hf", 0.0198, 0.6441, 0.8528], ["O", 0.4696, 0.6575, 0.8144], ["N", 0.7531, 0.6565, 0.1808], ["N", 0.4088, 0.7879, 0.3138], ["La", 0.7715, 0.2578, 0.4502], ["O", 0.9264, 0.5526, 0.7292], ["La", 0.1621, 0.8577, 0.6638], ["N", 0.2944, 0.5871, 0.0592], ["O", 0.5204, 0.7882, 0.0273], ["La", 0.2703, 0.9217, 0.2701], ["La", 0.3162, 0.6125, 0.2513], ["O", 0.8885, 0.3079, 0.6293], ["O", 0.4243, 0.482, 0.5716], ["O", 0.5775, 0.4233, 0.0391], ["N", 0.1556, 0.4933, 0.3606], ["O", 0.6622, 0.4154, 0.4412], ["La", 0.8961, 0.389, 0.8164], ["Hf", 0.9138, 0.9101, 0.4347], ["O", 0.3837, 0.1674, 0.032], ["La", 0.0155, 0.1567, 0.3469], ["N", 0.2581, 0.7203, 0.5604], ["La", 0.8012, 0.5624, 0.3405], ["O", 0.2966, 0.9382, 0.0723], ["La", 0.5402, 0.3493, 0.589], ["O", 0.3359, 0.413, 0.8589], ["O", 0.3526, 0.9851, 0.4919], ["La", 0.5464, 0.0719, 0.3625], ["Hf", 0.7602, 0.2524, 0.1448], ["La", 0.987, 0.1392, 0.6595], ["La", 0.2957, 0.2127, 0.196], ["La", 0.8673, 0.7088, 0.6291], ["O", 0.1943, 0.4455, 0.6317], ["N", 0.3698, 0.227, 0.559], ["N", 0.9407, 0.9154, 0.2738], ["La", 0.0009, 0.2004, 0.0039], ["O", 0.3539, 0.1725, 0.8053], ["O", 0.9409, 0.3402, 0.3858], ["La", 0.4705, 0.5829, 0.9957], ["La", 0.2844, 0.3893, 0.4563], ["La", 0.1027, 0.6761, 0.4059], ["N", 0.1958, 0.1075, 0.3363], ["O", 0.6213, 0.1335, 0.5475], ["N", 0.9957, 0.7803, 0.7502], ["La", 0.1773, 0.456, 0.965], ["O", 0.7458, 0.8211, 0.7506], ["O", 0.4118, 0.0696, 0.2368], ["O", 0.9711, 0.6033, 0.26], ["O", 0.1755, 0.6181, 0.8412], ["O", 0.8126, 0.2906, 0.9723], ["La", 0.2384, 0.7654, 0.9979], ["La", 0.4593, 0.0801, 0.6754], ["La", 0.4674, 0.2937, 0.9175], ["N", 0.6585, 0.2161, 0.2838], ["O", 0.0419, 0.7612, 0.9775], ["O", 0.5361, 0.9044, 0.6475], ["O", 0.5442, 0.0199, 0.8647], ["O", 0.0608, 0.295, 0.8297], ["La", 0.5685, 0.4059, 0.2528], ["La", 0.0175, 0.4316, 0.5469], ["La", 0.2496, 0.0398, 0.9061], ["La", 0.5863, 0.7588, 0.2102], ["La", 0.2309, 0.2812, 0.7195], ["O", 0.673, 0.1215, 0.0536], ["N", 0.9763, 0.5129, 0.9599], ["O", 0.2756, 0.8735, 0.8325], ["O", 0.0226, 0.8238, 0.5125], ["N", 0.7898, 0.4171, 0.1976], ["N", 0.8936, 0.0671, 0.4892], ["O", 0.0622, 0.0451, 0.9345], ["O", 0.4969, 0.5801, 0.2034], ["La", 0.7718, 0.5193, 0.0492], ["La", 0.4205, 0.8063, 0.5052], ["Hf", 0.2458, 0.1127, 0.5066], ["La", 0.9146, 0.9074, 0.871], ["N", 0.1748, 0.0618, 0.6553], ["O", 0.7771, 0.8326, 0.4879], ["O", 0.1382, 0.3082, 0.1028], ["O", 0.6148, 0.953, 0.2284], ["N", 0.9004, 0.1805, 0.1747], ["O", 0.8354, 0.8811, 0.0387], ["La", 0.7958, 0.9966, 0.173], ["La", 0.7252, 0.9708, 0.6202], ["O", 0.3885, 0.3564, 0.2915], ["La", 0.4965, 0.0092, 0.0701], ["La", 0.3175, 0.5878, 0.698], ["La", 0.0201, 0.4269, 0.2287], ["La", 0.7012, 0.1499, 0.8653], ["O", 0.9377, 0.5925, 0.4879], ["O", 0.1262, 0.2441, 0.5213], ["O", 0.1711, 0.7543, 0.2188], ["O", 0.58, 0.2668, 0.7619]]}, "run_times": ["r²SCAN and HSE06 on the channel's crystal in our DFT code (8 atoms): 44 s on 16 vCPUs (Intel Xeon).", "melt, quench and vibrations of the glass with PET-MAD, 6 runs (94 atoms): 1,644 to 1,760 s each on 4 vCPUs (AMD EPYC).", "r²SCAN relaxation of the glass in our DFT code, 6 runs (94 atoms): 402 to 1,306 s each on 16 vCPUs (AMD EPYC, Intel Xeon).", "levels of the glass in our DFT code, once with HSE06 and twice with dielectric-dependent PBE0, 6 runs (94 atoms): 404 to 981 s each on 16 vCPUs (AMD EPYC, Intel Xeon).", "melt and quench of the insulator on the channel with PET-MAD, 10 runs (217 atoms): 721 to 1,176 s each on 16 vCPUs (AMD EPYC, Intel Xeon).", "r²SCAN relaxation of the stack in our DFT code, 10 runs (217 atoms): 550 to 1,629 s each on 16 vCPUs (AMD EPYC, Intel Xeon)."]}